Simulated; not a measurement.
{"property": "capture of carriers at a defect's level", "host": "monoclinic HfO₂", "formula": "HfO2", "space_group": "P2_1/c", "defect": "Ca on a site of Hf next to N on a site of O", "symbol": "Ca_Hf–N_O", "level": "(+3/+2)", "lies_on": "site 2 of O's 2 kinds (3 Hf at a mean 2.08 Å in the crystal)", "series": ["Capture at the levels of Ca_Hf–N_O in monoclinic HfO₂", "Capture at the (+3/+2) level of Ca_Hf in monoclinic HfO₂, alone and with a neighbouring defect", "Capture at the (+3/+2) level of N_O in monoclinic HfO₂, alone and with a neighbouring defect"], "method": "Every value is calculated by DFT, and not measured, in our plane-wave PAW DFT code. Each is under its method's name: the screened hybrid HSE06; DD-r²SCAN, which is r²SCAN with a share of 1/ε∞ = 0.22 of unscreened exact exchange; the middle-range hybrid HISS; or plain r²SCAN, whose gap is too narrow. The cell has 144 sites, on r²SCAN's lattice, with one mean-value k-point and smooth cutoffs centred on 510 eV (HSE06 and HISS) and 540 eV (DD-r²SCAN and r²SCAN). Each charge's start came from a search of many sites, shapes and spins in r²SCAN and HSE06, on an earlier build. HSE06 relaxed those starts. To find two states that a downhill path joins, one charge's structure is then given the other charge and relaxed. Each method relaxed both states at those spins, and followed each along the line through the minima, with closed shells kept unpolarised. Lower electronic states were searched for at both minima's structures, and not at the other points. The points take a looser SCF tolerance than the default, which moved a test's energy by under 0.2 meV. Where the carrier leaves its orbital on the defect, the difference of the two curves is extended as a straight line. Levels have Kumagai and Oba's correction (Phys. Rev. B 89, 195205), and count from that method's own band edges. The ions beyond the cell are added, as a second vibration that a point charge displaces, to the relaxation energies, Huang–Rhys factors, light, barriers and cross-sections. Cross-sections follow Alkauskas, Yan and Van de Walle (Phys. Rev. B 90, 075202), on each method's anharmonic curves. All take HSE06's electron–phonon coupling with the bands within 26 meV of the edge, uncorrected for the cell's charge, and a point charge's Sommerfeld factor at HSE06's harmonic mean mass. That analysis is by our own code. There is no spin–orbit coupling, dispersion term, vibrational entropy or narrowing of the gap by vibrations.", "lab_check": {"result": "This kind missed most of the marks that were set before it was compared with measurements. Only its levels passed. The figures are HSE06's, mostly for Si, Ge and GaN, and no gate oxide or silicon nitride was checked.", "levels": "Passed in HSE06 and DD-r²SCAN, and missed in the other two. 55 of 57 were found, and missed by 0.13 eV on average (10% of the gap), and by up to 0.67. DD-r²SCAN's missed by 0.13, HISS's by 0.18 and r²SCAN's by 0.28. Differences within a host missed by 0.14 eV, which is 90% of their mean size, though those over 0.2 eV had the right sign in 93% of pairs. The only three in oxides (Ga₂O₃ and ZnO) were all about 0.4 eV too shallow (34 to 71% of their depth). HSE06's gaps of GaN and AlN are 8% too narrow, and the other hybrids' 5 to 16% too wide. Oxides' gaps may be further off.", "relaxation_energies": "Missed. 20 were too large by 0.17 eV on average (53% of the measured mean), as an offset and not a factor, and the other hybrids' were larger still. In GaN about 0.07 eV of that comes from how the measured ones are defined. Changes within a host were good to 28%, and those over 0.1 eV had the right sign in 96% of pairs. Ten phonon energies were 37% too low, largely as they leave out the ions beyond the cell.", "light": "Missed. All 16 energies were too low, by 0.45 eV on average (17%; DD-r²SCAN's missed by 12% and HISS's by 11%) and by up to 1.3 in ZnO, though changes over 0.2 eV within a host all had the right sign. Ten widths in GaN were within 11% on average, but their order was unreliable.", "cross_sections": "Missed badly. 30 of 44 got a value. The 16 that release under three times their relaxation energy were off by a median factor of 10, and by up to 10⁵. The other 14 were off by a median factor of about 6,000, and by up to 10¹⁰ or more, nearly all too low, as were all 7 at attractive centres.", "barriers": "Missed. The cross-sections' own had a value for only 11, which missed by 0.02 eV on average, or as much as their size. Of the 16 classical barriers on the curves, 8 were under 0.1 eV, and the rest were 0.12 to 2.3 eV. So a high barrier or a small cross-section here doesn't show that the real capture is slow."}, "known_error": "A random sample, of 69 levels of 25 defects, was repeated in HSE06 in a cell about twice as large, at one k-point. In gaps over 2 eV the levels moved by 0.3% of the gap on average, the relaxation energies by 1.5% of their mean and the barriers by 5% of theirs. In narrower gaps those were 1.3%, 7% and 27%, the last mostly in a few cases. Cross-sections typically moved under twofold, but at worst by over 10⁵ (in Ge). By the later, fuller set of those repeats, about one in nine distances between the minima, and one in seven Huang–Rhys factors, moved by 10% or more. Searching 26 crossings in all coordinates changed their barriers by about 20% of their mean, and lowered 5 by over 0.1 eV. In a small cell, VASP's HSE06 repeated 172 sums of the two relaxation energies to 0.3% of their mean in the wider gaps, and to 0.5% in the narrower. In one more it ended in another electronic state, and was 55% higher. A barrier that rests on an extended curve is rough. Searching 61 defects again, with three times the random moves, found a lower state at 7 of their 183 stable charges (4%).", "definitions": "Q is the mass-weighted distance along the straight line from the higher charge's minimum (x = 0) to the lower's (x = 1). A charge's relaxation energy is its energy at the other's structure above its own minimum. Its phonon energy is from the cell's curvature along Q about that minimum, and its Huang–Rhys factor counts the phonons in its relaxation. A barrier on the curves is the least classical energy at which the two states meet, with the carrier at its band's edge. Tunnelling or a crossing off the line can make a real activation energy far lower, and a repulsive centre's field adds to it. Marcus's is (released − λ)²/4λ, for the mean relaxation energy λ, where the two are within twofold. A capture is inverted if it releases more than the final charge's relaxation energy. Light's energies are vertical ones, between the level and that band's edge. They're given where they lie in the gap and both charges keep the carrier on the defect, and don't show that it glows. A width is at half height, for a Gaussian. It takes one vibration along the line for all those in the cell, and so is narrower than they would give wherever soft and stiff ones both take part. A cross-section is for direct capture by many phonons alone, into one final structure, and is the coefficient over √(3kT/m), with the density-of-states mass. It leaves out capture through excited or hydrogen-like states, other vibrations, Auger capture and light, so a real one can be far larger. The carrier is taken to be in its band, though many oxides trap holes by themselves. A host's atom between the sites, with an empty site beside it, has sometimes just swung aside by about 1 Å, with its bonds whole. A small v is a vacancy.", "notes_with_values_in_HSE06_unless_they_name_another_method": ["In this host HSE06 traps a hole with no defect, about 0.11 eV from its band's edge. So a defect binds one only by as much as its level is deeper than that.", "Some of these results are doubtful; see the notes after them."], "band_gap_eV": {"HSE06": 5.72, "DD-r²SCAN": 6.58, "HISS": 6.58, "r²SCAN": 4.59}, "level_above_valence_band_eV": {"HSE06": 0.86, "DD-r²SCAN": 1.12, "HISS": 1.22, "r²SCAN": 0.15}, "distance_between_the_minima_u½Å": {"HSE06": 2.93, "DD-r²SCAN": 2.86, "HISS": 2.88, "r²SCAN": 2.82}, "longest_move_of_an_atom_Å": {"HSE06": 0.17, "DD-r²SCAN": 0.16, "HISS": 0.15, "r²SCAN": 0.17}, "part_of_each_relaxation_energy_from_ions_beyond_the_cell_eV": 0.28, "states": [{"charge": 3, "net_spin_μB": 0, "structure_in_HSE06": "One Ca lies 0.39 Å from a 7-fold site of Hf, with 6 O at 2.06 to 2.39 Å and 1 N at 2.49 Å. One N lies between the sites, with 2 O at 1.24 to 1.26 Å, 2 Hf at 2.39 to 2.82 Å and 1 Ca at 2.49 Å. A 3-fold site of O is empty, 2.05 Å from the Ca and 2.97 Å from the N. Those two atoms are 2.49 Å apart.", "relaxation_energy_eV": {"HSE06": 1.29, "DD-r²SCAN": 1.35, "HISS": 1.47, "r²SCAN": 0.96}, "phonon_energy_meV": {"HSE06": 33, "DD-r²SCAN": 35, "HISS": 36, "r²SCAN": 30}, "Huang_Rhys_factor": {"HSE06": 34.0, "DD-r²SCAN": 34.0, "HISS": 36.0, "r²SCAN": 26.0}}, {"charge": 2, "net_spin_μB": 1, "structure_in_HSE06": "One Ca lies 0.32 Å from a 7-fold site of Hf, with 6 O at 2.11 to 2.31 Å and 1 N at 2.49 Å. One N lies between the sites, with 2 O at 1.34 to 1.35 Å, 2 Hf at 2.38 to 2.60 Å and 1 Ca at 2.49 Å. A 3-fold site of O is empty, 2.16 Å from the Ca and 2.98 Å from the N. Those two atoms are 2.49 Å apart.", "relaxation_energy_eV": {"HSE06": 1.43, "DD-r²SCAN": 1.48, "HISS": 1.55, "r²SCAN": 1.26}, "phonon_energy_meV": {"HSE06": 33, "DD-r²SCAN": 34, "HISS": 35, "r²SCAN": 32}, "Huang_Rhys_factor": {"HSE06": 38.0, "DD-r²SCAN": 38.0, "HISS": 40.0, "r²SCAN": 34.0}}], "electron_capture": {"reaction": "Ca_Hf–N_O(+3) + e⁻ → Ca_Hf–N_O(+2)", "centre": "attractive", "energy_released_eV": {"HSE06": 4.86, "DD-r²SCAN": 5.46, "HISS": 5.35, "r²SCAN": 4.44}, "barrier_rests_on_an_extended_curve_in": "HSE06, DD-r²SCAN and HISS", "barrier_on_the_curves_eV": {"DD-r²SCAN": "over 2.5", "HISS": "over 2.5"}, "Marcus's_barrier_eV": {"HSE06": 2.25, "DD-r²SCAN": "over 2.5", "HISS": 2.44, "r²SCAN": 2.49}, "emitted_light_eV": {"HSE06": 3.43, "DD-r²SCAN": 3.98, "HISS": 3.8, "r²SCAN": 3.18}, "its_width_at_0_K_eV": {"HSE06": 0.59, "DD-r²SCAN": 0.61, "HISS": 0.62, "r²SCAN": 0.56}, "doubts_on_the_cross_section": "In HSE06 the capture releases over three times its relaxation energy, where one vibration gives far too little, and other routes usually take over. An attractive centre often captures much faster through its hydrogen-like states.", "direct_multiphonon_cross_section_at_300_K_cm²": {"HSE06": "under 1e-24", "DD-r²SCAN": "under 1e-24", "HISS": "under 1e-24", "r²SCAN": "under 1e-24"}, "in_HSE06": {"coupling_eV_per_u½Å": 0.014, "coupling_taken_at": "Ca_Hf–N_O(+2)", "Sommerfeld_factor_at_300_K": 31.0}}, "hole_capture": {"reaction": "Ca_Hf–N_O(+2) + h⁺ → Ca_Hf–N_O(+3)", "centre": "repulsive", "energy_released_eV": {"HSE06": 0.86, "DD-r²SCAN": 1.12, "HISS": 1.22, "r²SCAN": 0.15}, "barrier_on_the_curves_eV": {"HSE06": 0.04, "DD-r²SCAN": 0.01, "HISS": 0.01}, "Marcus's_barrier_eV": {"HSE06": 0.05, "DD-r²SCAN": 0.01, "HISS": 0.01, "r²SCAN": 0.21}, "absorbed_light_that_frees_the_carrier_eV": {"HSE06": 2.29, "DD-r²SCAN": 2.6, "HISS": 2.77, "r²SCAN": 1.41}, "doubts_on_the_cross_section": "A point charge overstates the repulsion of so heavy or weakly screened a carrier.", "direct_multiphonon_cross_section_at_300_K_cm²": {"HSE06": 7.4e-22, "DD-r²SCAN": 2.3e-21, "HISS": 2.1e-21, "r²SCAN": "under 1e-24"}, "its_range_among_the_hybrids_in_decades": 0.5, "in_HSE06": {"coupling_eV_per_u½Å": 0.0043, "coupling_taken_at": "Ca_Hf–N_O(+3)", "Sommerfeld_factor_at_300_K": 6.9e-06, "coefficient_at_300_K_cm³_per_s": 4.9e-15, "cross_section_cm²": {"150 K": 1.5e-23, "450 K": 4.7e-21}, "its_activation_energy_near_300_K_eV": 0.13}}, "agreement_between_methods": {"the_level_lies": {"in the gap's lower half": "HSE06, DD-r²SCAN, HISS and r²SCAN"}, "the_lower_barrier_on_the_curves_is": {"the hole's": "HSE06, DD-r²SCAN, HISS and r²SCAN"}, "the_electron's_capture_is": {"inverted": "HSE06, DD-r²SCAN, HISS and r²SCAN"}, "the_hole's_capture_is": {"not inverted": "HSE06, DD-r²SCAN, HISS and r²SCAN"}, "range_of_λ_among_the_hybrids_as_percent_of_its_mean": 10}, "atoms_in_HSE06": {"orbital_that_takes_the_carrier": "By Löwdin's projections at x = 0.5 and one k-point, which can make like atoms differ, it has 48% on N1 (mostly p), 18% on O1 (mostly p) and 15% on O2 (mostly p), and 1% on the half of the atoms that is furthest from the defect.", "bonds_and_near_distances_that_change_most_Å_from_+3_to_+2": ["Hf4–N1 2.822 → 2.598", "Hf5–O1 2.711 → 2.551", "Hf4–O1 2.269 → 2.170", "O2–N1 1.258 → 1.353", "N1–O1 1.240 → 1.335", "O2–Ca1 2.376 → 2.282"], "columns": "atom | place at x = 0, in Å from the defect's middle | move to x = 1, in Å | moments at x = 0 and 1, in μB | Bader charges likewise", "nearest_atoms": ["Ca1 | -0.96 -0.43 -0.48 | -0.07 0.12 0.04 | 0.00 0.01 | 1.58 1.58", "N1 | 0.05 1.60 0.55 | 0.12 0.06 -0.06 | 0.00 0.54 | 0.56 0.19", "O1 | 0.44 1.37 -0.60 | 0.05 -0.04 -0.16 | 0.00 0.17 | -0.70 -0.84", "O2 | 0.18 0.62 1.33 | -0.01 -0.05 -0.04 | 0.00 0.13 | -0.75 -0.90", "O3 | -1.65 -1.75 -1.90 | 0.03 0.03 0.02 | 0.00 0.00 | -1.39 -1.39", "O4 | -2.00 -1.76 0.89 | -0.01 0.00 0.01 | 0.00 0.00 | -1.40 -1.40", "O5 | 2.97 -1.65 0.72 | -0.02 0.01 0.01 | 0.00 0.00 | -1.41 -1.42", "O6 | -1.86 0.98 -2.03 | -0.07 0.02 -0.02 | 0.00 0.00 | -1.40 -1.41", "Hf1 | 2.21 -2.88 -0.89 | 0.00 0.00 0.01 | 0.00 0.00 | 2.74 2.73", "O7 | 1.19 -1.78 -2.36 | 0.04 -0.05 -0.06 | 0.00 0.00 | -1.39 -1.39", "O8 | -2.35 1.07 0.75 | -0.10 0.01 0.00 | 0.00 0.02 | -1.38 -1.40", "Hf2 | -1.39 2.21 2.36 | 0.06 -0.05 -0.07 | 0.00 0.02 | 2.76 2.77", "Hf3 | 1.90 -0.56 2.02 | -0.05 0.04 -0.02 | 0.00 0.02 | 2.71 2.72", "O9 | 0.44 3.17 2.58 | 0.01 0.03 0.01 | 0.00 0.00 | -1.35 -1.35", "Hf4 | 2.32 2.63 -0.77 | -0.07 -0.04 0.02 | 0.00 0.03 | 2.73 2.75", "Hf5 | -0.44 2.13 -3.05 | 0.01 -0.02 0.04 | 0.00 0.01 | 2.76 2.77"]}, "curves_in_HSE06": {"columns": "x | Q in u½Å | the cell's energy in eV above its own minimum, of Ca_Hf–N_O(+3) | of Ca_Hf–N_O(+2). Brackets mark a point that the curve leaves out, as one charge's electrons are changing their state there or before it, and a dash one that wasn't obtained.", "points": ["-1.45 | -4.25 | 2.602 | (6.563)", "-1.07 | -3.14 | 1.404 | 4.888", "-0.71 | -2.08 | 0.608 | 3.375", "-0.36 | -1.04 | 0.149 | 2.121", "0.00 | 0.00 | 0.000 | 1.148", "0.25 | 0.73 | 0.070 | 0.643", "0.50 | 1.46 | 0.272 | 0.284", "0.75 | 2.20 | 0.591 | 0.070", "1.00 | 2.93 | 1.010 | 0.000", "1.35 | 3.96 | 1.716 | 0.137", "1.74 | 5.10 | (2.515) | 0.594", "2.14 | 6.28 | (3.313) | 1.391", "2.58 | 7.55 | – | 2.579"]}, "host_crystal": {"primitive_cell_Å": ["5.1136 0.0000 -0.0068", "0.0000 5.1816 0.0000", "-0.8647 0.0000 5.2237"], "supercell_matrix": [[-1, 2, -1], [1, 2, 1], [2, -1, -1]], "nearest_image_Å": 12.4, "means_over_directions_in_r²SCAN": {"optical_permittivity": 4.55, "static_permittivity": 17.6, "mean_longitudinal_optical_phonon_meV": 83}, "masses_of_one_band_and_valley_in_HSE06": {"electron": {"density_of_states": 1.6, "harmonic_mean": 1.3}, "hole": {"density_of_states": 3.1, "harmonic_mean": 2.7}}}, "notes_on_the_results": {"notes_with_values_in_HSE06_unless_they_name_another_method": ["This Ca_Hf–N_O(+3) lies 0.05 eV above the lowest that was found at that charge. The level between the two charges' lowest states is at 0.91 eV from the valence band's edge.", "In Ca_Hf–N_O(+3), N has left its site.", "At the other charge's structure Ca_Hf–N_O(+3) has a lower electronic state than the one whose values are given: by 0.10 eV in r²SCAN (net spin 0 μB).", "In Ca_Hf–N_O(+2), N has left its site.", "When the lowest Ca_Hf–N_O(+3) was given an electron, it relaxed to a state 3.08 eV above the lowest Ca_Hf–N_O(+2)."]}, "run_times": ["HSE06 relaxation and search for lower electronic states in our DFT code, 4 runs (144 atoms): 28 to 42 s each on one H100.", "HSE06 in our DFT code: both charges' relaxations, the points of both curves, and the searches for lower electronic states (144 atoms): 237 s on one H100.", "HSE06 relaxation of the perfect supercell, and band edges in the primitive cell, in our DFT code (144 atoms): 19 s on one H200.", "HSE06 electron–phonon couplings with the band edges in our DFT code (144 atoms): 178 s on one H100.", "DD-r²SCAN in our DFT code: both charges' relaxations, the points of both curves, and the searches for lower electronic states (144 atoms): 330 s on one H100.", "DD-r²SCAN relaxation of the perfect supercell, and band edges in the primitive cell, in our DFT code (144 atoms): 17 s on one H200.", "HISS in our DFT code: both charges' relaxations, the points of both curves, and the searches for lower electronic states (144 atoms): 413 s on one H100.", "HISS relaxation of the perfect supercell, and band edges in the primitive cell, in our DFT code (144 atoms): 49 s on one H200.", "r²SCAN in our DFT code: both charges' relaxations, the points of both curves, and the searches for lower electronic states (144 atoms): 1,382 s on 32 vCPUs (Intel Xeon 6975P-C).", "r²SCAN relaxation of the perfect supercell, and band edges in the primitive cell, in our DFT code (144 atoms): 20 s on 32 vCPUs (AMD EPYC)."]}